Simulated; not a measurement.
{"formula": "Li7B18Cl", "space_group": "Amm2", "property": "spin–orbit splittings at the band edges", "method": {"name": "r²SCAN with spin–orbit coupling", "program": "dft", "known_error": "In our tests on 11 semiconductors with no atom heavier than tellurium, r²SCAN's split-off energies were typically 5% under the measured ones (in Carrier and Wei, arXiv:cond-mat/0403409), while its gaps are usually too narrow, and its spin splittings have had only one test against measurement (Sakano et al., arXiv:1205.3005)."}, "notes": ["The bands, and so the gap, were made self-consistent with spin–orbit coupling, with no atom moved.", "The remaining notes are on the crystal's structure and ground state.", "The gap in r²SCAN is typically 20 to 30% too narrow, by our tests."], "values": {"r²SCAN_gap_without_the_coupling_eV": 1.47, "r²SCAN_gap_with_the_coupling_eV": 1.47, "valence_top_at": "Γ", "conduction_bottom_at": "Γ", "valence_spin_splitting_meV": 0, "valence_spin_splitting_coefficient_α_eV_Å": "under 0.05", "conduction_spin_splitting_meV": 0, "conduction_spin_splitting_coefficient_α_eV_Å": "under 0.05"}, "structure": {"cell": {"a": 4.165, "b": 8.235, "c": 14.318}, "sites": [["Li", "2a", 0, 0, 0], ["Li", "2a", 0, 0, 0.4084], ["Li", "2b", 0.5, 0, 0.6351], ["Li", "4d", 0, 0.2251, 0.815], ["Li", "4d", 0, 0.2335, 0.1239], ["B", "4c", 0.2037, 0, 0.2165], ["B", "4e", 0.5, 0.1035, 0.4899], ["B", "4e", 0.5, 0.1036, 0.9417], ["B", "4e", 0.5, 0.108, 0.1552], ["B", "4e", 0.5, 0.1076, 0.2782], ["B", "4e", 0.5, 0.2093, 0.3823], ["B", "4e", 0.5, 0.2126, 0.051], ["B", "8f", 0.2057, 0.25, 0.4662], ["Cl", "2a", 0, 0, 0.7096]], "relaxed_in": "r²SCAN", "starting_structure": "a guess, made by putting other elements into another crystal's structure, and relaxing or resizing it with learned potentials"}, "ground_state": {"method": "r²SCAN", "program": "dft", "energy_above_hull_meV_per_atom": 0, "magnetic_order": "none"}, "notes_on_the_results": {"notes": ["Without the coupling, neither edge is a threefold level that lies clear of the other bands, so no split-off energy is given.", "Spins at the valence edge: the band's two branches lie within 1 meV of each other. Near Γ they have no splitting that is linear in k, or one with a coefficient under 0.05 eV Å.", "Spins at the conduction edge: the band's two branches lie within 1 meV of each other. Near Γ they have no splitting that is linear in k, or one with a coefficient under 0.05 eV Å."]}, "run_times": {"this_property": ["r²SCAN+SOC single point with band energies (26 atoms, 54 k-points, with a search for the band edges over many further k-points): 45 s on 16 vCPUs (Intel Xeon)."]}}